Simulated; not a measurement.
{"what": "Modifying a surface, as before an etch: added S, on bare Ge(100), with buckled dimers (p(2×2))", "coverage": "1 S atom in the cell, which is 0.8 per nm², or 1/8 for each (1×1) cell of the unreconstructed face", "series": "The coverage changes, through 1, 2, 4, 8, 12 and 16 in the cell.", "method": "Plane-wave PAW DFT in our DFT code, with a smooth cutoff centred on 570 eV, a Γ-centred 3×3 mesh, a dipole correction, and Gaussian smearing of 0.02 eV, extrapolated to zero. Slabs and gases were relaxed in r²SCAN+rVV10. RPBE, rev-vdW-DF2 and HSE06 are single points on the r²SCAN+rVV10 structures and lattice, and of those only rev-vdW-DF2 has dispersion. The cell keeps the untreated lattice, so a modified layer can be strained. Energies have no zero-point, thermal or spin–orbit terms, and none is a barrier. Each slab's energy had a search for lower electronic states, spin-polarised ones included (a lighter one in HSE06). Each gas is the lowest of a few shapes, in each functional's own lowest spin, which needn't be the measured ground state.", "starting_surface": "Ge₅₆H₁₆, over 128.0 Å². The slab was cut from the bulk crystal, with 7 atomic layers and an H-capped back. The lowest 2 layers and their H are held. The p(2×2) buckling stands in for the real face's closely related c(4×2).", "search": "Basin hopping with short anneals, on the learned potentials PET-MAD-XS and PET-MAD-S (1.6), which have no spin, tried 4,634 structures, with the added atoms on the surface, in its bonds and beneath it. The lowest structures on like materials and with other added elements were also tried here, first on a learned potential. The surface's own atoms could move, but none was added or lost. A structure didn't count if a molecule had come off, if two like added atoms had bonded, if one lay among the held atoms, or if it stood over 6 Å above the starting top. DFT calculated 13 of them and relaxed 10, with PET-MAD-S choosing the optimiser's steps. The lowest in this cell needn't be the real surface's form, nor one that it can reach.", "known_errors": "This kind's check against measurements passed for structures, and missed for energies and levels. In r²SCAN+rVV10, 25 bond lengths of adatoms on metals, Si and Ge were off by a mean 1.3% (0.03 Å), and the commonest site was right in all 30 layers, though for I on Ni(100) the lowest structure was a rebuilt one, and not the measured overlayer. It overbound H, O, Cl and I on metals by a mean 12% of the bond to the free atom (0.41 eV in 14 cases, against a mark of 8%), and by 28% in the four with a halogen. On those 14, rev-vdW-DF2 erred by 12% and RPBE by 5%. They take the lowest calculated coverage, which can be below the measured one. In r²SCAN+rVV10, eight changes of a work function, ionisation energy or electron affinity were off by a mean 38% (0.51 eV, against a mark of 25%), and 11 of 12 measured signs were right. The largest error was 87% (2.6 eV), for O on diamond, where the search found a rebuilt layer that the real surface needn't have. No binding energy was checked on a semiconductor. Against nine measured enthalpies of reactions among main-group gases, the bare electronic energies were off by a mean 2% (0.16 eV) in r²SCAN+rVV10, 8% in RPBE, 5% in rev-vdW-DF2 and 2% in HSE06. Against four of tungsten's fluorides, which also lack spin–orbit coupling, r²SCAN+rVV10 overbound by a mean 7% (0.9 eV). Removal energies haven't been checked against measurements, and aren't etch rates. They can jump by several eV between coverages, with how well the hole heals. Of about 1,600 whose remaining atoms another calculation also reached, a fifth were over 10% lower with the rest in its lowest known form. RPBE's removal energies can be far below the others'. In one test each on Si, TiN and HfO₂, relaxing the slabs in RPBE at its own volume raised them by 1, 5 and 19% (up to 0.65 eV), which closed under a fifth of that difference. A second search, twice as hard and from another seed, ended over 0.05 eV a cell above or below the first in 3 of 78 plain overlayers, and in 33 of 76 rebuilt layers. Those 33 differed by a median 3% of the mean reaction energy (0.04 eV), and four by over 10%. On the same structures and one k-point, VASP differed from our DFT code by a mean 0.7% in both 173 reaction energies (0.01 eV) and 100 removal energies (0.03 eV).", "lowest_structure_in_r²SCAN+rVV10": "The added atoms lie on the surface, and break none of its back bonds.", "reaction_energies_eV (negative is downhill)": [{"reaction": "1/2 S₂(g) → S(surface)", "mean_from_the_starting_surface": {"r²SCAN+rVV10": -1.64, "RPBE": -1.09, "rev-vdW-DF2": -1.41, "HSE06": -1.49}, "methods_on_its_sign": "they agree"}, {"reaction": "S(g) → S(surface)", "mean_from_the_starting_surface": {"r²SCAN+rVV10": -4.07, "RPBE": -3.43, "rev-vdW-DF2": -3.87, "HSE06": -3.81}, "methods_on_its_sign": "they agree"}, {"reaction": "H₂S(g) → S(surface) + H₂(g)", "mean_from_the_starting_surface": {"r²SCAN+rVV10": -0.83, "RPBE": -0.32, "rev-vdW-DF2": -0.64, "HSE06": -0.54}, "methods_on_its_sign": "they agree"}], "taking_off_an_atom": {"about": "The energy to take one atom of the surface into the gas, alone or with ligands from within 5 Å. PET-MAD-S ranked up to 12 unlike atoms that have enough within that reach, mostly with only their own and the nearest others, and DFT relaxed what the easiest of those left behind. That had no further search, so each value is an upper bound on its reaction's energy in this cell. A lone atom was taken from a modified site. Bonds and moves are net changes, since a like atom can drop into the hole. Only these products were tried.", "from_this_surface": [{"leaves_as": "Ge(g)", "its_unpaired_electrons_in_r²SCAN+rVV10": 2, "energy_eV": {"r²SCAN+rVV10": 4.02, "RPBE": 3.12, "rev-vdW-DF2": 3.55, "HSE06": 3.75}, "methods_on_the_sign": "they agree", "bonds_cut": {"Ge–Ge": 3, "Ge–S": 1}, "net_bonds_gained_by_the_rest": {"Ge–S": 2}, "atoms_tried": 2, "largest_move_of_the_rest_Å": 2.28, "with_the_rest_in_its_lowest_known_form": {"about": "Another calculation reached a lower structure of the remaining atoms, by taking GeS off the surface with added S (2 in the cell). Getting there from this one may take several hops, which weren't calculated.", "energy_eV": {"r²SCAN+rVV10": 3.49, "RPBE": 2.62, "rev-vdW-DF2": 3.05, "HSE06": 3.18}}}, {"leaves_as": "GeS(g)", "its_unpaired_electrons_in_r²SCAN+rVV10": 0, "energy_eV": {"r²SCAN+rVV10": 3.44, "RPBE": 1.86, "rev-vdW-DF2": 2.52, "HSE06": 3.13}, "methods_on_the_sign": "they agree", "bonds_cut": {"Ge–Ge": 3, "Ge–S": 2}, "its_ligands": "It had none of its 1 ligand, and took 1 from other atoms.", "atoms_tried": 6, "largest_move_of_the_rest_Å": 0.83}], "from_the_starting_surface": [{"leaves_as": "Ge(g)", "its_unpaired_electrons_in_r²SCAN+rVV10": 2, "energy_eV": {"r²SCAN+rVV10": 5.17, "RPBE": 4.04, "rev-vdW-DF2": 4.58, "HSE06": 4.93}, "methods_on_the_sign": "they agree", "bonds_cut": {"Ge–Ge": 3}, "atoms_tried": 4, "largest_move_of_the_rest_Å": 0.74}]}, "the_modified_layer": {"about": "All in r²SCAN+rVV10, as means over each group. For the surface's own atoms, two numbers are the values before and after the modification. Bonds are judged by distance. A back bond joins two of the starting surface's atoms, other than H and terminal groups, and counts as broken once it's 25% longer or another atom has gone into it. ICOHP (more negative for a stronger covalent bond, and not a bond energy) and the bond order ICOBI come from our DFT code's own, still provisional projection, and compare only between bonds of the same elements. Bader's charges are left out where their basins are in doubt. Löwdin's depend on the projection, and show only trends.", "added_atoms": [{"atoms": "1 S, bonded to 2 Ge", "height_over_those_Å": 1.92, "Bader_charge_e": -0.73, "Löwdin_charge_e": -0.25, "S–Ge": {"length_Å": 2.272, "ICOHP_eV": -5.17, "ICOBI": 0.91}}], "lowest_and_highest_added_atom_over_the_starting_top_Å": [1.27, 1.27], "mean_distance_to_the_nearest_like_added_atom_Å": {"S": 11.31}, "the_surface's_atoms": [{"atoms": "2 Ge, bonded to 1 S of the added atoms", "rise_Å": -0.23, "Bader_charge_e": [0.07, 0.26], "change_of_Löwdin_charge_e": 0.11, "back_bonds_an_atom": {"before": 3.0, "kept": 3.0}, "kept_back_bonds": {"to": "Ge", "length_Å": [2.499, 2.442], "ICOHP_eV": [-4.86, -4.84], "ICOBI": [0.904, 0.834]}}], "broken_back_bonds_in_the_cell": 0}, "levels_eV": {"about": "The edges are the highest filled and lowest empty levels on the mesh, from the vacuum over the top face. The whole slab's are often states of its untreated back, so the upper half's take only levels with a third or more of their weight above about the starting slab's middle, and can jump by 1 eV or more as a level crosses that share. They are a thin slab's, which may be surface states, and aren't the bulk's ionisation energy or electron affinity.", "edges": {"r²SCAN+rVV10": {"before": {"whole_slab": [-4.97, -4.65], "upper_half": [-4.97, -4.65]}, "after": {"whole_slab": [-5.23, -4.74], "upper_half": [-5.23, -4.74]}}, "HSE06": {"before": {"whole_slab": [-5.07, -4.41], "upper_half": [-5.07, -4.41]}, "after": {"whole_slab": [-5.36, -4.53], "upper_half": [-5.36, -4.53]}}}, "rise_of_the_vacuum_level_over_the_held_atoms'_potential": {"r²SCAN+rVV10": 0.22, "RPBE": 0.24, "rev-vdW-DF2": 0.24, "HSE06": 0.25}}, "other_structures": {"others_that_r²SCAN+rVV10_relaxed_to_within_0.01_to_0.2_eV_a_cell": 3, "some_with_other_sites_or_bonds (which needn't be the next lowest)": [{"r²SCAN+rVV10_energy_above_this_one_eV_a_cell": 0.06, "added_atoms": "1 S bonded to 2 Ge. Broken bonds of the surface's own: 1."}]}, "structure": {"about": "Relaxed in r²SCAN+rVV10, in Cartesian Å, and without its 48 deepest atoms.", "cell": [[11.313, 0.0, 0.0], [0.0, 11.313, 0.0], [0.0, 0.0, 29.0]], "added": ["S 1.37 9.94 12.95"], "others": ["Ge 3.24 2.45 11.73", "Ge 8.86 8.08 11.73", "Ge 8.04 3.27 11.68", "Ge 0.45 10.86 11.05", "Ge 2.17 9.14 11.01", "Ge 10.50 6.34 10.91", "Ge 4.97 0.81 10.91", "Ge 6.35 4.96 10.83", "Ge 1.60 1.48 10.07", "Ge 9.83 9.71 10.07", "Ge 7.22 7.11 10.06", "Ge 4.21 4.09 10.06", "Ge 9.73 4.20 10.06", "Ge 7.11 1.58 10.06", "Ge 4.24 9.99 10.03", "Ge 1.32 7.08 10.03", "Ge 0.02 2.84 8.73", "Ge 8.48 11.30 8.73", "Ge 5.68 8.48 8.69", "Ge 2.84 5.63 8.69", "Ge 2.83 0.06 8.48", "Ge 11.26 8.48 8.48", "Ge 8.49 5.67 8.47", "Ge 5.65 2.83 8.47"]}, "beyond_DFT": {"method": "The RPA is exact exchange and the random-phase approximation's correlation on PBEsol's orbitals, in our DFT code, as single points without spin on the r²SCAN+rVV10 structures, and rSE adds renormalised single excitations. The slabs have one shifted k-point, or 2×2 where that needed a large correction, and 10 Å or more of vacuum, and the response a cutoff of 200 eV, with our DFT code's own corrections for the mesh and that cutoff. A 2×2 mesh moved three such energies by at most 2%, and six with large corrections by 1 to 22% (about 0.02 eV at most). 400 eV moved three on Si(100) by about 1%. These values haven't been checked against measurements.", "k_mesh": "1×1", "reaction": "H₂S(g) → S(surface) + H₂(g)", "mean_from_the_starting_surface_eV": {"RPA": -0.74, "RPA+rSE": -0.85}}, "run_times": ["r²SCAN+rVV10 relaxation of the starting surface in our DFT code, with other functionals' single points (72 atoms): 644 s on 16 vCPUs (AMD EPYC).", "r²SCAN+rVV10 relaxations of a gas in our DFT code, with other functionals' single points, 6 runs (1 to 3 atoms): 29 to 671 s each on 8 vCPUs (AMD EPYC, Intel Xeon).", "relaxations with the treatment undone, on the learned potential PET-MAD-S (1.6): 34 s on 16 vCPUs (AMD EPYC 9755).", "r²SCAN+rVV10 relaxations of the surfaces that products leave behind, in our DFT code, with other functionals' single points, 2 runs (71 atoms): 2,861 to 9,431 s each on 16 vCPUs (AMD EPYC, Intel Xeon).", "HSE06 single points in our DFT code, from r²SCAN+rVV10's states (71 atoms): 132 s on one H200.", "basin hopping on the learned potentials PET-MAD-XS and PET-MAD-S (1.6), 2 runs (73 atoms): 559 to 765 s each on 16 vCPUs (AMD EPYC).", "r²SCAN+rVV10 relaxations of a coverage's candidates in our DFT code, with other functionals' single points (73 atoms): 3,309 s on 16 vCPUs (Intel Xeon).", "relaxations with a learned potential, and not DFT, 2 runs (73 atoms): 1 s each on one shared H100.", "HSE06 single points in our DFT code, from r²SCAN+rVV10's states (71 atoms): 10,294 s on 60 vCPUs (Intel Xeon).", "the RPA on PBEsol's orbitals, in our DFT code, 3 runs (2 to 73 atoms): 11 to 60 s each on one H100.", "the RPA on PBEsol's orbitals, in our DFT code (72 atoms): 50 s on one H200."]}